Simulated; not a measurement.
{"formula": "C30H24O4P2", "space_group": "P-1", "property": "spin–orbit splittings at the band edges", "method": {"name": "r²SCAN with spin–orbit coupling", "program": "dft", "known_error": "In our tests on 11 semiconductors with no atom heavier than tellurium, r²SCAN's split-off energies were typically 5% under the measured ones (in Carrier and Wei, arXiv:cond-mat/0403409), while its gaps are usually too narrow, and its spin splittings have had only one test against measurement (Sakano et al., arXiv:1205.3005)."}, "notes": ["The bands, and so the gap, were made self-consistent with spin–orbit coupling, with no atom moved.", "The crystal has an inversion, which with time reversal keeps every level twofold, so no band's spins are split.", "Coordinates of k are in the reciprocal axes of the conventional cell.", "The remaining notes are on the crystal's structure and ground state.", "In a crystal of molecules, the gap in r²SCAN+rVV10 was typically 35 to 45% narrower than by G₀W₀ in our tests."], "values": {"r²SCAN_gap_without_the_coupling_eV": 3.99, "r²SCAN_gap_with_the_coupling_eV": 4.0, "valence_top_at": "near k = (0.21, −0.42, 0)", "conduction_bottom_at": "zone-boundary point k = (0, 0, 0.5)", "valence_spin_splitting_meV": 0, "valence_spin_splitting_coefficient_α_eV_Å": 0, "conduction_spin_splitting_meV": 0, "conduction_spin_splitting_coefficient_α_eV_Å": 0}, "structure": {"cell": {"a": 7.357, "b": 8.512, "c": 9.647, "alpha": 90.73, "beta": 92.87, "gamma": 96.63}, "sites": [["C", "2i", 0.009, 0.3261, 0.3633], ["C", "2i", 0.0231, 0.1952, 0.5831], ["C", "2i", 0.0639, 0.7882, 0.5462], ["C", "2i", 0.0804, 0.3748, 0.9491], ["C", "2i", 0.1031, 0.6147, 0.0851], ["C", "2i", 0.1668, 0.4256, 0.403], ["C", "2i", 0.1843, 0.4878, 0.0338], ["C", "2i", 0.1825, 0.2945, 0.6229], ["C", "2i", 0.253, 0.4105, 0.5327], ["C", "2i", 0.3321, 0.9576, 0.8638], ["C", "2i", 0.3925, 0.0829, 0.7793], ["C", "2i", 0.4076, 0.8158, 0.8541], ["C", "2i", 0.3981, 0.0776, 0.3243], ["C", "2i", 0.4591, 0.2023, 0.2401], ["C", "2i", 0.4716, 0.9351, 0.3144], ["H", "2i", 0.0318, 0.8952, 0.347], ["H", "2i", 0.0587, 0.6617, 0.7379], ["H", "2i", 0.188, 0.8646, 0.5776], ["H", "2i", 0.183, 0.7047, 0.1504], ["H", "2i", 0.2234, 0.5149, 0.3331], ["H", "2i", 0.2281, 0.9716, 0.9373], ["H", "2i", 0.3275, 0.4791, 0.0592], ["H", "2i", 0.2945, 0.0926, 0.3981], ["H", "2i", 0.3628, 0.718, 0.9195], ["H", "2i", 0.3743, 0.4888, 0.5664], ["H", "2i", 0.4045, 0.3146, 0.2476], ["H", "2i", 0.4247, 0.8374, 0.3802], ["P", "2i", 0.3095, 0.2723, 0.7835], ["O", "2i", 0.1603, 0.2453, 0.9003], ["O", "2i", 0.4549, 0.4062, 0.8084]], "relaxed_in": "r²SCAN+rVV10", "starting_structure": "a measured one from the Crystallography Open Database"}, "ground_state": {"method": "r²SCAN+rVV10", "program": "dft", "energy_above_hull_meV_per_atom": 178, "magnetic_order": "none"}, "notes_on_the_results": {"notes": ["Without the coupling, neither edge is a threefold level that lies clear of the other bands, so no split-off energy is given."]}, "run_times": {"this_property": ["r²SCAN single point, 2 runs (60 atoms): 11 s (20 k-points) and 16 s (60 k-points) on 16 vCPUs (Intel Xeon).", "r²SCAN single point with band energies, 2 runs (60 atoms, 20 k-points): 25 s (bands at 75 k-points) and 88 s (bands at 95 k-points) on 16 vCPUs (Intel Xeon).", "r²SCAN+SOC single point with band energies (60 atoms, 20 k-points, with a search for the band edges over many further k-points): 34 s on 16 vCPUs (Intel Xeon).", "Together these used 46 vCPU-minutes."]}}